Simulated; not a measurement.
{"formula": "Sc2CuAu", "space_group": "Fm-3m", "property": "Bader charges", "method": {"name": "r²SCAN, with Bader's analysis of the density", "program": "our DFT code", "known_error": "In our tests on over 100 crystals, our DFT code's and VASP's mean charges of an element differed by 0.01 e in the median, and by about 0.3 e at most, in perchlorates, where our DFT code's match a calculation with all the electrons."}, "notes": ["A Bader charge is not an oxidation state: in a salt it's usually smaller, and in an alloy it also counts how the atoms share the space.", "Our own script averages the atoms' charges, and gives any maximum of the density on a bond between two like atoms of a non-metal or metalloid to those atoms.", "Electrons between the atoms, as in an electride, count as an atom's unless the density has a maximum there.", "The values leave out spin–orbit coupling."], "values": {"mean_charges_e": {"Sc": 1.59, "Cu": -1.11, "Au": -2.08}, "mean_basin_volumes_Å3": {"Sc": 11.2, "Cu": 20.9, "Au": 29.5}}, "structure": {"cell": {"a": 6.633}, "sites": [["Sc", "8c", 0.25, 0.25, 0.25], ["Cu", "4a", 0, 0, 0], ["Au", "4b", 0.5, 0.5, 0.5]], "relaxed_in": "r²SCAN", "starting_structure": "a calculated one from the Open Quantum Materials Database"}, "ground_state": {"method": "r²SCAN", "program": "our DFT code", "energy_above_hull_meV_per_atom": 7, "magnetic_order": "none"}, "run_times": {"this_property": ["Our DFT code, r²SCAN single point with Bader charges (4 atoms, 14×14×14 k-mesh): 10 s on 4 vCPUs (AMD EPYC)."]}}